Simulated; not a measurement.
{"formula": "NbB2", "space_group": "P6/mmm", "property": "electric field gradients and quadrupole couplings", "method": {"name": "r²SCAN", "program": "dft", "known_error": "In our tests on 74 crystals, 83 quadrupole couplings of various elements lay typically 10% from the measured ones, and within 25% four times in five, though small ones can be far off."}, "notes": ["The gradients are for atoms at rest. Vzz is the tensor's principal value of largest size. A coupling is the size of eQVzz/h, for the isotope's tabulated quadrupole moment Q (Stone, IAEA, INDC(NDS)-0833, 2021)."], "caution": "Some of these results are doubtful; see the notes after them.", "structure": {"cell": {"a": 3.103, "c": 3.322}, "sites": [["Nb", "1a", 0, 0, 0], ["B", "2d", "1/3", "2/3", 0.5]], "relaxed_in": "r²SCAN", "starting_structure": "a calculated one from the Materials Project"}, "values": {"sites": {"Nb": {"Vzz_1e21_V_per_m2": 4.68, "asymmetry": 0.0, "isotope": "93Nb", "quadrupole_coupling_size_MHz": 36.2, "highest_NQR_line_MHz": 6.03}, "B": {"Vzz_1e21_V_per_m2": 0.08, "asymmetry": 0.0, "Vzz_axis": "along c", "isotope": "11B", "quadrupole_coupling_size_MHz": 0.08, "highest_NQR_line_MHz": 0.04}}}, "measured": ["The measured quadrupole coupling of its Nb atoms is 33.6 MHz, for ⁹³Nb, by nuclear magnetic resonance, on a powder (assessed by Bastow et al., Solid State Nuclear Magnetic Resonance, 2026)."], "ground_state": {"method": "r²SCAN", "program": "dft", "energy_above_hull_meV_per_atom": 0, "magnetic_order": "none"}, "notes_on_the_results": {"notes": ["By Löwdin's projections, B's p orbital along the axis of Vzz holds 0.90 electrons, and the two across it 0.84 each on average. These counts move charge from anions to cations, so they compare only between sites with like neighbours, and to about 0.03 electron. So small an imbalance says little about the gradient.", "At Nb, a coarser mesh of k-points may change the gradient by up to a quarter, or by 0.04 × 10²¹ V/m² where it is small."]}, "run_times": {"this_property": ["r²SCAN single point with electric field gradients (3 atoms, 44,064 k-points): 6 s on 16 vCPUs (AMD EPYC).", "r²SCAN single point with electric field gradients (3 atoms, 16,900 k-points): 6 s on 4 vCPUs (AMD EPYC).", "r²SCAN single point (3 atoms, 8,820 k-points): 5 s on 4 vCPUs (Intel Xeon).", "Together these used 2.3 vCPU-minutes."]}}